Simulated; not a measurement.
{"formula": "SrLaY2Se4", "space_group": "P2/m", "property": "optical response and colour of a metal", "method": {"name": "r²SCAN+rVV10", "program": "dft", "known_error": "In our tests on 21 metals, its reflectance near 633 nm missed the measured one by 4 percentage points in the median, but by 19 to 28 in copper, TiN and AuAl₂, and in an earlier test by 38 in VN."}, "notes": ["The spectrum is that of independent particles, without local fields or spin–orbit coupling. The free electrons' damping isn't calculated, but taken as 0.1 eV. The transitions between bands are smeared by 0.1 eV, and their lifetimes, which would smooth peaks and dips, are left out.", "A reflectance is a flat surface's at normal incidence, and the colour is that of its mirror reflection in daylight. They and ε are means over polarisations. The film is free-standing and has that mean ε, and the sunlight is AM1.5G. The sphere is far smaller than the wavelength, and a value for a range is a mean over photon energy. The dip is the lowest clear local minimum from 390 to 750 nm, and its place is only rough.", "r²SCAN+rVV10 misplaces the f levels of La, so the transitions from or to them are unreliable.", "The lowest plasmon is taken as the first energy at which ε₁ rises through zero with an ε₂ under 2, or under 5 if that zero is sharp. The strongest peak of energy loss can lie far higher."], "structure": {"cell": {"a": 7.26, "b": 4.163, "c": 7.299, "beta": 109.07}, "sites": [["Sr", "1a", 0, 0, 0], ["La", "1e", 0.5, 0.5, 0], ["Y", "1f", 0, 0.5, 0.5], ["Y", "1g", 0.5, 0, 0.5], ["Se", "2m", 0.2429, 0, 0.7317], ["Se", "2n", 0.2558, 0.5, 0.2683]], "relaxed_in": "r²SCAN+rVV10", "starting_structure": "a calculated one from the Alexandria database"}, "values": {"unscreened_plasma_energy_of_free_electrons_eV": 4.43, "least_unscreened_plasma_energy_over_polarisations_eV": 4.27, "polarisation_of_plasmon_and_onset": "none, as they are those of the mean ε", "lowest_plasmon_eV": 2.36, "interband_onset_eV": null, "width_of_clear_window_above_plasmon_eV": 0.0, "reflectance_percent": {"450 nm": 5, "550 nm": 27, "633 nm": 45, "650 nm": 48}, "permittivity_at_633_nm": {"ε1": -1.9, "ε2": 2.5}, "dip_in_reflectance": {"wavelength_nm": 450, "reflectance_percent": 5}, "interband_ε2": {"0.5 eV": 36, "0.75 eV": 10, "1 eV": 3.7, "1.25 eV": 2.1, "1.5 eV": 1.9, "2 eV": 2.2, "3 eV": 0.84, "5 eV": 6.4}, "plasmonic_quality_−ε1/ε2_at_633_nm": 0.75, "colour_CIELAB": {"L*": 60, "a*": 13, "b*": 50, "C*": 52}, "sunlight_absorbed_by_an_opaque_piece_percent": 44, "daylight_through_a_10_nm_film_percent": 80, "width_of_hyperbolic_range_eV": 0.0, "absorption_of_a_small_sphere_in_water_um2_per_um3": {"400 to 700 nm": 30, "700 to 1350 nm": 22}, "mean_interband_ε2_from_800_to_2500_nm": 7.5}, "ground_state": {"method": "r²SCAN+rVV10", "program": "dft", "energy_above_hull_meV_per_atom": 23, "magnetic_order": "none"}, "notes_on_the_results": {"notes": ["The free electrons' plasma energy is 4.43 eV (4.7 along b, 4.3 at 40° from c and 4.3 at 21° from a). With the transitions between bands, the lowest plasmon lies at 2.36 eV, where the mean ε₁ rises through zero and ε₂, with the free electrons' part, is 1.8.", "Up to 8 eV, the mean ε₂ of the transitions between bands has a local peak of 8.3 at 6.0 eV. It is already over 1 at 0.3 eV, the lowest energy that is looked at, so no onset is given. But it falls under 1 higher up. Counting only energies below 5 eV, it stays there longest from 2.76 eV, and that stretch ends at 3.47 eV. It is over 1 at the plasmon, so no clear window, in which it would stay under 1, opens there.", "At 633 nm, by axis, ε is −2.4 + 2.2i at 8° from c, −2.1 + 2.8i along b and −1.2 + 2.6i nearly perpendicular to the bc plane. Depending on the polarisation, the reflectance runs from 36 to 53%, a contrast of 17 points.", "Between 0.5 and 5 eV, a small sphere of it in water absorbs with its most prominent peak at 1.71 eV, where its cross-section for each volume is 71 μm² per μm³ and ε is −3.3 + 2.0i for the polarisation that absorbs most. The sphere's plasmon needs ε₁ near −3.5 and a small ε₂.", "From 7.39 eV to 7.61 eV, ε₁ is negative for one polarisation and positive for another, and that is the widest of several such stretches. But to count as hyperbolic it has to be larger in size than ε₂ in both, and no such range is 0.05 eV wide. Within that stretch it comes nearest at 7.45 eV, where ε is −0.32 + 7.1i along b and 0.34 + 6.7i along c."]}, "run_times": {"this_property": ["r²SCAN+rVV10 single point with independent-particle optics (8 atoms, 288 k-points, 144-point k-mesh for the optics, 139 bands, k·p interpolation between the k-points): 43 s on 16 vCPUs (AMD EPYC)."]}}